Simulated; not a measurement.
{"formula": "CaIrAsO6", "space_group": "P-31c", "property": "refractive index and optical absorption", "method": {"name": "r²SCAN by independent particles, moved to HSE06's gap, without excitons, local fields, phonons or spin–orbit coupling", "program": "dft", "known_error": "In our test on PbTe, whose gap spin–orbit coupling nearly closes, this method falsely made it a solar cell of 28% efficiency."}, "notes": ["Spin–orbit coupling, which is left out, may change the gap and this spectrum.", "The onsets share the error of HSE06's gap. In our one test on a magnet of a 4d or 5d metal HSE06's gap was about 2 eV wider than the measured one, and in 44 magnetic insulators of 3d metals it missed by 0.7 eV on average.", "Coordinates of k are in the reciprocal axes of the conventional cell.", "The remaining notes are on the crystal's structure and ground state.", "With spin–orbit coupling a gap in r²SCAN is usually too narrow, so it needn't be nearer the real one than the gap without.", "The magnetic orders were compared without spin–orbit coupling, which is strong on Ir, and can change which is lowest.", "r²SCAN can choose the wrong magnetic order, or give one to a crystal that really has none."], "caution": "Some of these results are doubtful; see the notes after them.", "structure": {"cell": {"a": 5.041, "c": 10.016}, "sites": [["Ca", "2b", 0, 0, 0], ["Ir", "2c", "1/3", "2/3", 0.25], ["As", "2d", "2/3", "1/3", 0.25], ["O", "12i", 0.017, 0.3803, 0.6464]], "relaxed_in": "r²SCAN", "starting_structure": "a calculated one from the Alexandria database"}, "values": {"refractive_index_at_long_wavelengths": 2.78, "electronic_permittivity": 7.98, "refractive_index_at_589_nm": 1.31, "refractive_index_at_589_nm_by_polarisation": {"across c": 0.73, "along c": 2.48}, "birefringence_at_long_wavelengths": 1.06, "birefringence_at_589_nm": 1.752, "abbe_number": null, "onset_of_direct_absorption_at_1_per_μm_eV": 1.43, "onset_above_band_gap_eV": 0.18, "onset_of_direct_absorption_at_10_per_μm_eV": 1.43, "direct_absorption_at_589_nm_per_μm": 27, "efficiency_of_an_ideal_solar_cell_0.5_μm_thick_by_direct_absorption_percent": 26.1}, "ground_state": {"method": "r²SCAN", "program": "dft", "energy_above_hull_meV_per_atom": 50, "magnetic_order": "antiferromagnetic", "kind_of_order_is_decided_in_this_method": false}, "notes_on_the_results": {"notes": ["Spin–orbit coupling takes much of r²SCAN's gap, so this spectrum, which lacks it, may be far from the real one.", "Every transition is moved up by 1.17 eV, which makes the least direct gap 1.43 eV, as in HSE06. The band gap in HSE06 is 1.26 eV, and without phonons nothing is absorbed between the two.", "The transition across r²SCAN's least direct gap, at a point near k = (0.62, −0.31, 0.4), is weak: its Kane energy 2|p|²/m is 0.11 eV, as a mean over polarisations (0.17 across c and 0.00 along c). No transition at that point up to 3.0 eV higher has a mean Kane energy of 1 eV. But absorption is strong just above that gap, so the transition across the least direct gap doesn't describe the edge.", "Some polarisation reaches 1 per μm at 1.43 eV, and at 1.93 eV all of them do, a spread of 0.50 eV. By axis, it is first reached at 1.43 eV across c and 1.93 eV along c.", "Up to 8 eV, the mean ε₂, smoothed, has 5 peaks, of which the lowest in energy and the most prominent are 20 at 1.5 eV, 3.9 at 3.6 eV, 2.2 at 4.5 eV and 5.9 at 7.8 eV.", "Light of 589 nm lies above the direct gap, so the index there is the real part of a complex one, which we haven't tested and which can change fast with the wavelength. The mean index doesn't rise from 656 nm to 486, where it is 1.35 and 1.34, so it has no Abbe number.", "The mean indices, the absorption, its onsets and the efficiency are from n and k averaged over the three principal polarisations, whose permittivities are the eigenvalues of the complex tensor. The electronic permittivity is the mean of those eigenvalues in the static limit, and so needn't be the mean index squared. At 589 nm the three polarisations have indices of 0.73, 0.73 and 2.48, and coefficients 4πk/λ of 38, 38 and 3.5 per μm. Where the polarisations differ much, a real film or powder can be far from their mean, depending on its grains' size and orientation. Strong transitions at lower photon energies push at least one polarisation's ε₁ near or below zero there. Local fields and those transitions' lifetimes would move and weaken that resonance, so the values at this wavelength are only rough.", "Sunlight (AM1.5G) offers 37.3 mA/cm² above the band gap of 1.26 eV, of which a film 500 nm thick on a mirror, with no reflection at its front, absorbs 29.7 by direct transitions. With only the radiative loss of a perfect absorber with that gap, a film's efficiency would be 26.1%. That is as uncertain as the absorption near the edge.", "The shift exceeds the gap that it corrects, so the strength of the absorption near the edge is uncertain. Where that absorption is strong, the index is uncertain too, even at long wavelengths. In a magnet one shift for all transitions is crude, and those within an ion's own shell, which colour many such crystals, are missing. If p, d or f levels of Ir form a band edge, spin–orbit coupling mixes them, which can brighten a weak or forbidden transition, though not one that parity forbids, and can shrink the spread between polarisations.", "HSE06 can hold up moments and open a false gap in a compound of a 4d or 5d metal that is really a metal, as many ruthenates and molybdates are.", "The remaining notes are on the crystal's structure and ground state.", "The magnetic order is undecided, since the lowest states are too close to rank with confidence.", "Without a U, the gap in r²SCAN of a compound with moments on an open d shell can be several times too narrow.", "By the formula's charges, its Ir has four 5d electrons, and in an octahedron spin–orbit coupling usually leaves such an ion with no moment (J = 0). So the real crystal may well have no moments on Ir, and no order of them. In our tests K₂OsBr₆ and Ba₂YIrO₆ kept their moments even with the coupling, though both are really non-magnetic (Warzanowski et al., doi:10.1103/PhysRevB.108.125120, 2023; and Hammerath et al., arXiv:1707.06027, 2017)."]}, "run_times": {"this_property": ["HSE06 single point with band energies (18 atoms, 32 k-points, bands at 6 k-points, spin-polarised): 81 s on 16 vCPUs (AMD EPYC).", "r²SCAN single point with independent-particle optics, 2 runs (18 atoms, 256 k-points, spin-polarised): 33 s (1 k-point for the optics, 41 empty bands) and 8.8 min (70 empty bands) on 16 vCPUs (AMD EPYC).", "Together these used 2.9 vCPU-hours."]}}